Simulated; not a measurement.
{"formula": "LaMnCrO6", "space_group": "P-31c", "property": "refractive index and optical absorption", "method": {"name": "r²SCAN+U by independent particles, moved to HSE06's gap, without excitons, local fields, phonons or spin–orbit coupling", "program": "dft", "known_error": "We have no test on magnets, and in our tests on 54 other crystals with direct gaps over 1.2 eV, it missed the refractive index measured below the gap by 3% on average."}, "notes": ["The onsets share the error of HSE06's gap. In our tests on 44 magnetic insulators of 3d metals, HSE06 missed the measured gap, mostly an edge of absorption, by 0.7 eV on average, and was usually too wide.", "The remaining notes are on the crystal's structure and ground state.", "In our tests on oxides, the gap in r²SCAN with a U missed measured ones by 0.5 eV on average, and was about as often too wide as too narrow.", "r²SCAN+U can choose the wrong magnetic order, or give one to a crystal that really has none."], "caution": "Some of these results are doubtful; see the notes after them.", "structure": {"cell": {"a": 4.962, "c": 10.302}, "sites": [["La", "2b", 0, 0, 0], ["Mn", "2c", "1/3", "2/3", 0.25], ["Cr", "2d", "2/3", "1/3", 0.25], ["O", "12i", 0.0031, 0.3865, 0.6477]], "relaxed_in": "r²SCAN+U (U = 1.7 eV on Mn and 1 eV on Cr)", "starting_structure": "a calculated one from the Open Quantum Materials Database"}, "values": {"refractive_index_at_long_wavelengths": 2.47, "electronic_permittivity": 6.11, "refractive_index_at_589_nm": 2.86, "refractive_index_at_589_nm_by_polarisation": {"across c": 2.91, "along c": 2.77}, "birefringence_at_long_wavelengths": 0.105, "birefringence_at_589_nm": 0.143, "abbe_number": null, "onset_of_direct_absorption_at_1_per_μm_eV": 2.17, "onset_above_band_gap_eV": 0.19, "onset_of_direct_absorption_at_10_per_μm_eV": 2.39, "direct_absorption_at_589_nm_per_μm": 0, "efficiency_of_an_ideal_solar_cell_0.5_μm_thick_by_direct_absorption_percent": 17.2}, "ground_state": {"method": "r²SCAN+U", "program": "dft", "energy_above_hull_meV_per_atom": 67, "magnetic_order": "ferromagnetic"}, "notes_on_the_results": {"notes": ["Every transition is moved up by 1.44 eV, which makes the least direct gap 2.15 eV, as in HSE06. The band gap in HSE06 is 1.99 eV, and without phonons nothing is absorbed between the two.", "The transition across r²SCAN+U's least direct gap, at M, is forbidden or nearly so: its Kane energy 2|p|²/m is under 0.01 eV. The first transition at that point whose mean Kane energy is 1 eV or more lies 2.97 eV higher.", "The polarisations' onsets lie close together: their spread, from where one reaches 1 per μm to where all do, is 0.07 eV.", "Up to 9 eV, the mean ε₂, smoothed, has peaks of 5.6 at 2.9 eV and 8.2 at 7.1 eV.", "The mean index rises by 0.0124 from 656 to 486 nm, for an Abbe number of 151.1, which doesn't count, since the crystal absorbs at or near those wavelengths.", "Sunlight (AM1.5G) offers 14.9 mA/cm² above the band gap of 1.99 eV, of which a film 500 nm thick on a mirror, with no reflection at its front, absorbs 11.1 by direct transitions. With only the radiative loss of a perfect absorber with that gap, a film's efficiency would be 17.2%. That is as uncertain as the absorption near the edge.", "The shift exceeds the gap that it corrects, so the strength of the absorption near the edge is uncertain. Where that absorption is strong, the index is uncertain too, even at long wavelengths. In a magnet one shift for all transitions is crude, and those within an ion's own shell, which colour many such crystals, are missing. r²SCAN+U misplaces the f levels of La, so the transitions from or to them are unreliable."]}, "run_times": {"this_property": ["HSE06 single point with band energies (18 atoms, 48 k-points, bands at 3 k-points, spin-polarised): 57 s on 16 vCPUs (AMD EPYC).", "r²SCAN+U single point with independent-particle optics, 2 runs (18 atoms, 256 k-points, spin-polarised): 31 s (1 k-point for the optics, 67 empty bands) and 8.5 min (94 empty bands) on 16 vCPUs (AMD EPYC).", "Together these used 2.7 vCPU-hours."]}}